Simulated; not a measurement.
{"material": "amorphous Y₀.₇Mg₀.₃O₁.₃₅ on GaN", "family": "amorphous insulators on GaN and silicon carbide", "design": {"channel": "GaN", "host": "Y", "guest": "Mg", "share": 0.3, "nitrogen": 0}, "what": "one cell of amorphous Y₀.₇Mg₀.₃O₁.₃₅", "formula": "Mg13Y30O58", "method": "Quenched from the melt with the learned potential PET-MAD, which also gave the vibrations, and relaxed with its cell in r²SCAN (our DFT code). The gap with vibrations is from one snapshot, so its difference from the gap at rest is noisy. A gap is at Γ. It passes over one filled level for every 20 anions, and up to as many empty ones that are spread over fewer than ten atoms. The optical permittivity is from r²SCAN in VASP.", "check_against_measurements": {"summary": "Barriers for holes were compared with 18 photoemission values from three groups, mostly of simple oxides on GaN. A change of insulator within one group's values was 0.63 eV off, against 1.03 eV for predicting no change, but among the metal oxides alone it was hardly better than predicting no change. Barriers for electrons failed the same check (1.6 eV off, no better than no change), and oxynitrides, the interface's own dipole and the other properties are unchecked.", "properties": {"barrier for holes": {"bar": "missed, with an error in a change of 0.63 eV, where 0.5 was allowed and predicting no change gives 1.03", "least_change_taken_as_resolved": "0.65 eV"}}, "failed": {"barrier for electrons": "an error in a change of 1.63 eV, against a bar of 0.50 and 1.60 for predicting no change"}}, "known_limit": "Against 12 measured cases on GaN and SiC, ten of this method's conduction edges were within about 0.8 eV, as often high as low. MgO's was about 3 eV too low, and that of an oxide of Al and Ti 1.5 eV too high. So a change in the barrier for electrons between insulators was no better than predicting none.", "caveats": ["By our own rule, a cell is partly crystallised if its cations' strongest Bragg peak is over half a perfect crystal's. Glassy ones have 0.15 to 0.4 of it, and some lie between.", "The hybrid's gaps of these glasses can miss those of real films by about 2 eV either way. Silica's is 9.9 eV against a measured 8.9 (Afanas'ev and Stesmans, 2000), and MgO's barriers on GaN are 2.3 eV for holes and 0.1 for electrons, against a measured 1.2 and 2.8 (Supardan and colleagues, 2019)."], "quench_ps": 13.8, "partly_crystallised": false, "density_g_cm3": 4.507, "optical_permittivity_zz": 3.581, "gap_ev": {"r2scan": 3.857, "hse06": 4.827, "dielectric_dependent_pbe0": 5.816, "dielectric_dependent_pbe0_with_vibrations": 5.565}, "cations": {"Mg": {"anions_around": 4.692, "median_bond_angstrom": 2.034}, "Y": {"anions_around": 6.067, "median_bond_angstrom": 2.277}}, "largest_force_left_ev_angstrom": 0.046, "structure_from_learned_potential": {"lattice_angstrom": [[11.35, 0.0, 0.0], [0.0, 11.35, 0.0], [0.0, 0.0, 11.35]], "sites_fractional": [["Mg", 0.9865, 0.9914, 0.0399], ["Y", 0.5364, 0.9129, 0.0332], ["Y", 0.7736, 0.6107, 0.3987], ["O", 0.4996, 0.4377, 0.6678], ["Y", 0.6492, 0.3619, 0.7534], ["O", 0.7148, 0.7977, 0.4713], ["O", 0.3463, 0.4903, 0.4649], ["Y", 0.0115, 0.7418, 0.9229], ["O", 0.6294, 0.7412, 0.0061], ["Y", 0.2393, 0.9492, 0.1649], ["O", 0.3762, 0.5725, 0.2218], ["Mg", 0.9864, 0.3821, 0.3244], ["Y", 0.5714, 0.8466, 0.3463], ["O", 0.684, 0.2209, 0.1993], ["O", 0.4337, 0.272, 0.1553], ["Y", 0.5217, 0.1137, 0.2373], ["O", 0.9148, 0.5993, 0.8368], ["Y", 0.3463, 0.4477, 0.8098], ["Mg", 0.7969, 0.9472, 0.5037], ["Mg", 0.1831, 0.4154, 0.5229], ["Y", 0.0141, 0.9504, 0.6604], ["Y", 0.2747, 0.6563, 0.3756], ["O", 0.9444, 0.6901, 0.3368], ["O", 0.7074, 0.1819, 0.8604], ["O", 0.1881, 0.7551, 0.2264], ["O", 0.1918, 0.1283, 0.0971], ["O", 0.9652, 0.2077, 0.3259], ["Y", 0.4912, 0.596, 0.5595], ["Mg", 0.5981, 0.5677, 0.0035], ["O", 0.9198, 0.1476, 0.0561], ["Y", 0.0652, 0.2781, 0.0395], ["Y", 0.0519, 0.6047, 0.1896], ["Mg", 0.7646, 0.7321, 0.6373], ["O", 0.113, 0.5139, 0.3617], ["Y", 0.116, 0.1487, 0.4327], ["O", 0.2596, 0.2747, 0.4119], ["Mg", 0.6573, 0.3678, 0.3016], ["Mg", 0.5877, 0.1286, 0.4925], ["O", 0.4024, 0.1155, 0.6141], ["Y", 0.9659, 0.4755, 0.7032], ["O", 0.9424, 0.0778, 0.7809], ["O", 0.9358, 0.9304, 0.2015], ["Mg", 0.2516, 0.1666, 0.6979], ["O", 0.816, 0.4081, 0.3765], ["O", 0.6037, 0.2174, 0.634], ["O", 0.4982, 0.0099, 0.4143], ["O", 0.5817, 0.9376, 0.834], ["Y", 0.2469, 0.9197, 0.8488], ["Y", 0.6134, 0.2868, 0.0305], ["O", 0.6686, 0.9573, 0.1928], ["O", 0.4228, 0.7592, 0.4433], ["O", 0.4814, 0.3003, 0.8711], ["Y", 0.8451, 0.2644, 0.5032], ["Y", 0.8715, 0.4898, 0.9866], ["Y", 0.3142, 0.6627, 0.0577], ["O", 0.6116, 0.4595, 0.1483], ["O", 0.3151, 0.0964, 0.8412], ["Y", 0.339, 0.2091, 0.9999], ["Mg", 0.2081, 0.7027, 0.6593], ["O", 0.748, 0.1004, 0.4383], ["O", 0.3536, 0.6237, 0.7103], ["O", 0.1185, 0.5517, 0.6203], ["O", 0.9905, 0.4212, 0.1478], ["O", 0.2661, 0.3327, 0.6668], ["O", 0.6962, 0.4426, 0.9275], ["O", 0.9646, 0.9819, 0.4762], ["O", 0.1254, 0.8982, 0.0022], ["Y", 0.3674, 0.3795, 0.2951], ["O", 0.6134, 0.6754, 0.6881], ["Mg", 0.8754, 0.2285, 0.8225], ["Mg", 0.5487, 0.581, 0.2486], ["O", 0.1502, 0.7607, 0.4955], ["Y", 0.7753, 0.9849, 0.8339], ["O", 0.2312, 0.3547, 0.9511], ["Y", 0.0431, 0.8605, 0.3525], ["O", 0.8285, 0.3356, 0.6834], ["O", 0.1061, 0.8094, 0.7615], ["O", 0.9038, 0.6573, 0.0796], ["Y", 0.8342, 0.102, 0.2311], ["O", 0.4256, 0.9322, 0.1931], ["O", 0.4389, 0.5806, 0.9357], ["Y", 0.5123, 0.1136, 0.7878], ["O", 0.522, 0.2679, 0.383], ["O", 0.8717, 0.6062, 0.5709], ["O", 0.1402, 0.6235, 0.0123], ["O", 0.6668, 0.7026, 0.2522], ["Y", 0.7857, 0.7995, 0.1292], ["O", 0.8226, 0.8916, 0.6713], ["O", 0.5951, 0.521, 0.4032], ["Mg", 0.029, 0.624, 0.4873], ["O", 0.1994, 0.9878, 0.352], ["O", 0.9681, 0.3563, 0.8871], ["Y", 0.4236, 0.3038, 0.5546], ["O", 0.3498, 0.859, 0.6949], ["O", 0.5173, 0.1042, 0.0212], ["O", 0.8695, 0.883, 0.9624], ["Y", 0.3367, 0.9507, 0.5238], ["O", 0.369, 0.8279, 0.9652], ["O", 0.1693, 0.052, 0.6035], ["Y", 0.4828, 0.7447, 0.8048], ["O", 0.0282, 0.3206, 0.5231]]}, "structure_after_r2scan": {"lattice_angstrom": [[11.344, -0.178, -0.031], [-0.178, 11.291, 0.33], [-0.031, 0.33, 11.264]], "sites_fractional": [["Mg", 0.0047, 0.0056, 0.0379], ["Y", 0.5354, 0.9116, 0.0338], ["Y", 0.7726, 0.6134, 0.4166], ["O", 0.4986, 0.4428, 0.6705], ["Y", 0.6529, 0.3782, 0.7581], ["O", 0.7074, 0.7893, 0.4752], ["O", 0.3527, 0.4895, 0.4607], ["Y", 0.0058, 0.755, 0.9205], ["O", 0.6271, 0.7425, 0.0046], ["Y", 0.2428, 0.9369, 0.1569], ["O", 0.3775, 0.5758, 0.2184], ["Mg", 0.9756, 0.372, 0.3347], ["Y", 0.5745, 0.8447, 0.345], ["O", 0.6864, 0.2198, 0.1969], ["O", 0.4212, 0.2538, 0.1509], ["Y", 0.5213, 0.1073, 0.2383], ["O", 0.8927, 0.6198, 0.8292], ["Y", 0.3443, 0.4474, 0.8012], ["Mg", 0.7924, 0.9342, 0.5138], ["Mg", 0.1824, 0.4053, 0.5166], ["Y", 0.0115, 0.9643, 0.6574], ["Y", 0.2767, 0.6494, 0.3727], ["O", 0.9419, 0.6904, 0.3392], ["O", 0.6981, 0.194, 0.8691], ["O", 0.1855, 0.7524, 0.2209], ["O", 0.1696, 0.114, 0.0829], ["O", 0.9968, 0.2107, 0.2666], ["Y", 0.498, 0.6086, 0.5639], ["Mg", 0.5896, 0.5673, 0.0122], ["O", 0.9137, 0.1525, 0.0277], ["Y", 0.0582, 0.2857, 0.0656], ["Y", 0.0426, 0.6086, 0.1941], ["Mg", 0.7922, 0.7032, 0.6904], ["O", 0.1084, 0.5123, 0.3669], ["Y", 0.1189, 0.1478, 0.4101], ["O", 0.2634, 0.2762, 0.4013], ["Mg", 0.6646, 0.3585, 0.3081], ["Mg", 0.5809, 0.1275, 0.5027], ["O", 0.4193, 0.1191, 0.6042], ["Y", 0.9725, 0.4862, 0.7253], ["O", 0.9131, 0.1074, 0.7378], ["O", 0.9399, 0.9366, 0.1975], ["Mg", 0.2652, 0.1596, 0.6771], ["O", 0.8127, 0.3918, 0.396], ["O", 0.6213, 0.2346, 0.631], ["O", 0.5031, 0.0054, 0.4134], ["O", 0.5808, 0.9435, 0.8316], ["Y", 0.254, 0.9139, 0.8376], ["Y", 0.6007, 0.2866, 0.0306], ["O", 0.6725, 0.9606, 0.1882], ["O", 0.4224, 0.7581, 0.4411], ["O", 0.4736, 0.3042, 0.8712], ["Y", 0.8363, 0.2493, 0.5478], ["Y", 0.8648, 0.5001, 0.995], ["Y", 0.3058, 0.6481, 0.0484], ["O", 0.5899, 0.4532, 0.1634], ["O", 0.3136, 0.0958, 0.8327], ["Y", 0.3236, 0.204, 0.9921], ["Mg", 0.2114, 0.7038, 0.6556], ["O", 0.7464, 0.0952, 0.4586], ["O", 0.3583, 0.6267, 0.7071], ["O", 0.1267, 0.5406, 0.6244], ["O", 0.9702, 0.4323, 0.1561], ["O", 0.2728, 0.3275, 0.66], ["O", 0.6887, 0.4484, 0.9394], ["O", 0.9622, 0.9751, 0.4721], ["O", 0.1278, 0.8984, 0.9893], ["Y", 0.381, 0.3761, 0.2799], ["O", 0.6237, 0.6629, 0.7063], ["Mg", 0.8737, 0.2335, 0.8538], ["Mg", 0.55, 0.5814, 0.26], ["O", 0.1563, 0.7545, 0.4892], ["Y", 0.7734, 0.99, 0.8256], ["O", 0.2287, 0.3624, 0.9663], ["Y", 0.0443, 0.8596, 0.3534], ["O", 0.8344, 0.3544, 0.7029], ["O", 0.1057, 0.8123, 0.7523], ["O", 0.8986, 0.6679, 0.0783], ["Y", 0.8382, 0.1048, 0.2192], ["O", 0.4284, 0.9245, 0.1955], ["O", 0.4357, 0.5778, 0.9339], ["Y", 0.5152, 0.124, 0.7921], ["O", 0.5232, 0.2645, 0.3774], ["O", 0.8823, 0.6043, 0.5805], ["O", 0.1247, 0.6237, 0.0074], ["O", 0.6702, 0.7035, 0.2546], ["Y", 0.7888, 0.807, 0.1291], ["O", 0.8297, 0.8781, 0.6844], ["O", 0.5963, 0.5208, 0.4187], ["Mg", 0.0336, 0.6166, 0.489], ["O", 0.2047, 0.984, 0.3415], ["O", 0.9664, 0.374, 0.905], ["Y", 0.4355, 0.3197, 0.5462], ["O", 0.356, 0.8566, 0.689], ["O", 0.5055, 0.1009, 0.0143], ["O", 0.8752, 0.8987, 0.958], ["Y", 0.3386, 0.9469, 0.5132], ["O", 0.3694, 0.8214, 0.9657], ["O", 0.177, 0.0464, 0.5908], ["Y", 0.4915, 0.7445, 0.8085], ["O", 0.0249, 0.2915, 0.5017]]}, "run_times": ["r²SCAN and HSE06 on the channel's crystal in our DFT code (4 atoms): 11 s on 16 vCPUs (Intel Xeon).", "melt, quench and vibrations of the glass with PET-MAD, 6 runs (101 atoms): 1,499 to 1,722 s each on 4 vCPUs (AMD EPYC).", "r²SCAN relaxation of the glass in our DFT code, 6 runs (101 atoms): 136 to 743 s each on 16 vCPUs (AMD EPYC, Intel Xeon).", "levels of the glass in our DFT code, once with HSE06 and twice with dielectric-dependent PBE0, 6 runs (101 atoms): 193 to 607 s each on 16 vCPUs (AMD EPYC, Intel Xeon).", "melt and quench of the insulator on the channel with PET-MAD, 10 runs (285 atoms): 674 to 2,874 s each on 16 vCPUs (AMD EPYC, Intel Xeon).", "r²SCAN relaxation of the stack in our DFT code, 10 runs (375 atoms): 309 to 876 s each on 16 vCPUs (AMD EPYC, Intel Xeon)."]}